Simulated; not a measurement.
{"formula": "Hg2OsF8", "space_group": "P-1", "property": "effective masses", "method": {"name": "r²SCAN without spin–orbit coupling or phonons, as the bare bands' conductivity masses, averaged over each edge's carriers at 300 K", "program": "The DFT code and BoltzTraP2 26.3.1", "known_error": "We have no test on magnets or on bands as narrow as its holes', whose masses depend strongly on the functional, and whose real carriers often hop as small polarons."}, "notes": ["A carrier's mass is the harmonic mean over directions.", "The distance to the next band is the least at one k-point, among the states within 0.1 eV of the edge.", "Spin–orbit coupling on its heavy atoms can change the masses markedly.", "The moments are held in their order, which a real crystal may have lost at 300 K. Another order, even of nearly the same energy, can halve or double a heavy mass.", "The remaining notes are on the crystal's structure and ground state.", "The magnetic orders were compared without spin–orbit coupling, which is strong on Os, and can change which is lowest.", "r²SCAN can choose the wrong magnetic order, or give one to a crystal that really has none."], "caution": "Some of these results are doubtful; see the notes after them.", "values": {"electron_mass_mₑ": 1.0, "electron_masses_by_direction_mₑ": {"at 12° from a": 0.81, "at 6° from b": 1.1, "at 10° from the normal to the ab plane": 1.1}, "electron_density_of_states_mass_mₑ": 1.5, "effective_density_of_conduction_states_at_300_K_per_cm3": 4.7e+19, "distance_to_the_next_conduction_band_of_its_spin_eV": 0.6, "hole_mass_mₑ": 4.3, "hole_masses_by_direction_mₑ": {"at 8° from [011]": 1.6, "at 21° from [01−1]": 19, "at 11° from a": 25}, "hole_density_of_states_mass_mₑ": 7.8, "effective_density_of_valence_states_at_300_K_per_cm3": 5.5e+20, "distance_to_the_next_valence_band_of_its_spin_eV": 0.57}, "structure": {"cell": {"a": 4.536, "b": 5.797, "c": 6.624, "alpha": 72.04, "beta": 83.4, "gamma": 77.36}, "sites": [["Hg", "2i", 0.1877, 0.6382, 0.6449], ["Os", "1a", 0, 0, 0], ["F", "2i", 0.1036, 0.986, 0.2843], ["F", "2i", 0.251, 0.6946, 0.9644], ["F", "2i", 0.2953, 0.1905, 0.8654], ["F", "2i", 0.288, 0.4115, 0.4122]], "relaxed_in": "r²SCAN", "starting_structure": "a calculated one from the Alexandria database"}, "ground_state": {"method": "r²SCAN", "program": "dft", "energy_above_hull_meV_per_atom": 26, "magnetic_order": "antiferromagnetic"}, "notes_on_the_results": {"notes": ["The gap of these bands, 0.51 eV, is well under HSE06's, 1.43, so their edges may be other states than the real ones, or have other shapes.", "The magnetic cell is twice as large as the crystal's primitive cell. That folds the bands, so the next band can be the same one, brought from another wavevector.", "The remaining notes are on the crystal's structure and ground state.", "Without a U, the gap in r²SCAN of a compound with moments on an open d shell can be several times too narrow.", "By the formula's charges, its Os has four 5d electrons, and in an octahedron spin–orbit coupling usually leaves such an ion with no moment (J = 0). So the real crystal may well have no moments on Os, and no order of them. In our tests K₂OsBr₆ and Ba₂YIrO₆ kept their moments even with the coupling, though both are really non-magnetic (Warzanowski et al., doi:10.1103/PhysRevB.108.125120, 2023; and Hammerath et al., arXiv:1707.06027, 2017)."]}, "run_times": {"this_property": ["r²SCAN single point with band energies, 6 runs (22 atoms, 140 k-points, spin-polarised): from 10 s (bands at 1 k-point) to 73 s (bands at 285 k-points) on 16 vCPUs, summing to 4.7 min.", "BoltzTraP2, band interpolation and Boltzmann transport (22 atoms, 4 bands, 580 irreducible k-points): 9 s on 4 vCPUs (Intel Xeon).", "Together these used 76 vCPU-minutes."]}}